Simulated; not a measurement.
{"title": "The resistivity that dilute Si adds to RhAl", "method": "Plane-wave PAW DFT in our DFT code, at 570 eV with a Fermi–Dirac smearing of 0.1 eV. In a small cell of 64 sites, r²SCAN relaxed each defect from one or more shaken starts with no symmetry, and the lowest end was searched for lower electronic and magnetic states in each functional but LAK, which is run without spin, and only where r²SCAN finds no moment. A moment that gains under 0.01 eV is dropped. That form, and up to two within 0.2 eV of it, were then relaxed with their symmetry held in a large cell of 216 sites at the crystal's own lattice, which chose between them. The resistivity is that of a lone defect in the infinite metal, to all orders in the large cell's self-consistent potential (on 4×4×4 k-points), and is averaged over its equivalent sites and orientations. One at.% is one defect for each 100 of the crystal's atoms. PBEsol, RPBE and LAK take the same structure, scaled to their own volume of the crystal. It's the cold, dilute limit, with no phonons, clusters or Kondo effect, and with no spin–orbit coupling unless that is named.", "our tests": "In our r²SCAN tests on about ten symmetric defects in six good metals, a denser mesh or a smearing of 0.04 eV changed the resistivity by at most 2%, and a cell of half the size by at most 4% (or 5% for one very weak scatterer). On 28 impurities' places, about twice as many fresh starts of the same kinds found nothing lower by more than about 0.01 eV, but other kinds of start often did. The functionals' spread is no bound on the error. Where H, B, C, N, O, F, P, S, Cl or Ar stands for a host atom, it was also searched from farther off that site. That found a lower form or pair at about one site in five, as their records say. Other guests had that search only in a few roomy hosts. About 600 of the searched sites also had a wider search in VASP, which led to a still lower form or pair at about 4% of them, so some of the rest probably have one too.", "lab check": "This method passed its lab check on elemental metals. The main method differed from the measured residual resistivities of 67 solutes and vacancies, in 12 elemental metals, by 30% on average, where our limit for passing is 35%. The 6 vacancies were off by a factor of 1.6 on average (5 too high), and the 12 solutes in cobalt by a factor of 1.6 on average (11 too low). The worst was a magnetic solute, too low by a factor of 4.9 in r²SCAN, but within a quarter in three other functionals. The main method differed from 6 less certain values, among them Ru's only two, by a factor of 2.3 on average. We found no measurement for Rh, Ir or a compound.", "host": {"formula": "RhAl", "structure": "CsCl type", "space group": "Pm-3m (221)", "a, b and c in r²SCAN, Å": [2.979, 2.979, 2.979]}, "defects": [{"defect": "Si on the Rh site", "the added resistivity in the dilute limit, in µΩ·cm per at.%, as a mean over directions": {"r²SCAN": 41.0, "PBEsol": 38.5, "RPBE": 37.7, "LAK": 42.0}, "the methods' range, as % of their mean": 11, "that resistivity from the small cell, in r²SCAN": {"relaxed": 42.0, "with the host's atoms left on their sites": 43.6}, "the relaxed defect, in r²SCAN": {"nearest atoms' distances from it, Å (and those of their sites in the perfect crystal)": ["8 Al at 2.62 (2.58)", "6 Rh at 2.97 (2.98)"], "largest move of a host atom, Å": 0.04, "swelling of the crystal at a fixed number of sites, Å³, from the stress": 3.3, "Bader charge, e": -1.27, "host atoms' median Bader charges, e": {"Rh": -2.14, "Al": 2.14}}, "search": {"starts": 1}}, {"defect": "Si on the Al site", "the added resistivity in the dilute limit, in µΩ·cm per at.%, as a mean over directions": {"r²SCAN": 1.48, "PBEsol": 1.43, "RPBE": 1.53, "LAK": 1.47}, "the methods' range, as % of their mean": 7, "that resistivity from the small cell, in r²SCAN": {"relaxed": 1.56, "with the host's atoms left on their sites": 2.38}, "the relaxed defect, in r²SCAN": {"nearest atoms' distances from it, Å (and those of their sites in the perfect crystal)": ["8 Rh at 2.53 (2.58)", "6 Al at 3.00 (2.98)"], "largest move of a host atom, Å": 0.05, "swelling of the crystal at a fixed number of sites, Å³, from the stress": -1.2, "Bader charge, e": 0.71, "host atoms' median Bader charges, e": {"Rh": -2.15, "Al": 2.14}}, "search": {"starts": 1}}], "where it sits": {"about": "Each place's energy over the lowest one's, in eV, with any host atom that it replaces returned to the crystal. Vibrations are left out, and this doesn't say how much dissolves. The energies depend on the host's chemical potentials, and are given at the two outer bounds, where one of its own point defects costs nothing. A compound that forms a second phase first can stop an eV or more short of either. A functional is left out if those defects lack it, or if in it they would form by themselves. A place that is lowest at both bounds is lowest at any composition, and otherwise these don't settle it. From the small cell to the large one, the difference between the host's two chemical potentials moves in r²SCAN by about 0.4 eV at the bound that is rich in Rh and 0.4 eV at the bound that is rich in Al, so these energies may not have converged.", "at the bound that is rich in Rh": {"on the Rh site": {"r²SCAN": 4.43, "PBEsol": 4.63, "RPBE": 3.93}, "on the Al site": {"r²SCAN": 0.0, "PBEsol": 0.0, "RPBE": 0.0}}, "at the bound that is rich in Al": {"on the Rh site": {"r²SCAN": 1.16, "PBEsol": 0.96, "RPBE": 0.9}, "on the Al site": {"r²SCAN": 0.0, "PBEsol": 0.0, "RPBE": 0.0}}, "halfway between those": {"on the Rh site": {"r²SCAN": 2.8, "PBEsol": 2.8, "RPBE": 2.41}, "on the Al site": {"r²SCAN": 0.0, "PBEsol": 0.0, "RPBE": 0.0}}}, "series": ["The resistivity of Si in place of an atom in conductors for wiring", "The resistivity of foreign atoms on the Rh site of RhAl", "The resistivity of foreign atoms on the Al site of RhAl"], "structures, in r²SCAN": {"crystal": {"primitive vectors, Å": [[2.979, 0.0, 0.0], [0.0, 2.979, 0.0], [0.0, 0.0, 2.979]], "atoms, Å": ["Rh 0 0 0", "Al 1.4895 1.4895 1.4895"], "supercell, in primitive vectors": [[3, 3, 3], [-3, 3, -3], [-3, 3, 3]]}, "Si on the Rh site": {"place in the crystal, Å": [0.0, 0.0, 0.0], "nearest atoms, from there": ["Si 0 0 0", "Al 1.51 1.51 -1.51", "Al -1.51 -1.51 1.51", "Al 1.51 1.51 1.51", "Al 1.51 -1.51 1.51", "Al 1.51 -1.51 -1.51", "Al -1.51 -1.51 -1.51", "Al -1.51 1.51 -1.51", "Al -1.51 1.51 1.51", "Rh 0 0 2.971", "Rh 0 0 -2.971", "Rh 2.971 0 0", "Rh 0 2.971 0", "Rh 0 -2.971 0", "Rh -2.971 0 0", "Rh 2.983 -2.983 0", "Rh 0 2.983 -2.983", "Rh 2.983 0 2.983", "Rh 2.983 0 -2.983", "Rh 2.983 2.983 0", "Rh -2.983 2.983 0", "Rh -2.983 -2.983 0", "Rh -2.983 0 2.983", "Rh 0 2.983 2.983", "Rh 0 -2.983 2.983", "Rh 0 -2.983 -2.983", "Rh -2.983 0 -2.983"]}, "Si on the Al site": {"place in the crystal, Å": [1.489, 1.489, 1.489], "nearest atoms, from there": ["Si 0 0 0", "Rh -1.461 -1.461 1.461", "Rh 1.461 -1.461 1.461", "Rh 1.461 -1.461 -1.461", "Rh 1.461 1.461 -1.461", "Rh -1.461 -1.461 -1.461", "Rh -1.461 1.461 -1.461", "Rh -1.461 1.461 1.461", "Rh 1.461 1.461 1.461", "Al 0 0 3.004", "Al 0 0 -3.004", "Al 3.004 0 0", "Al 0 3.004 0", "Al 0 -3.004 0", "Al -3.004 0 0", "Al 2.977 -2.977 0", "Al 0 2.977 -2.977", "Al 2.977 0 2.977", "Al 2.977 0 -2.977", "Al 2.977 2.977 0", "Al -2.977 2.977 0", "Al -2.977 -2.977 0", "Al -2.977 0 2.977", "Al 0 2.977 2.977", "Al 0 -2.977 2.977", "Al 0 -2.977 -2.977", "Al -2.977 0 -2.977"]}}, "run_times": ["r²SCAN relaxation of the perfect crystal in our DFT code (2 atoms): 7 s on 8 vCPUs (AMD EPYC).", "r²SCAN relaxations from several starts, without symmetry, in our DFT code, 2 runs (64 atoms): 240 to 306 s each on 16 vCPUs (AMD EPYC, AMD EPYC 9R45).", "r²SCAN search for lower electronic states in our DFT code, 2 runs (64 atoms): 168 to 275 s each on 16 vCPUs (AMD EPYC 9R45, Intel Xeon 6975P-C).", "PBEsol stresses of the perfect crystal, for its volume, in our DFT code (2 atoms): 11 s on 8 vCPUs (AMD EPYC).", "PBEsol search for lower electronic states in our DFT code, 2 runs (64 atoms): 100 to 127 s each on 16 vCPUs (Intel Xeon).", "RPBE stresses of the perfect crystal, for its volume, in our DFT code (2 atoms): 11 s on 8 vCPUs (AMD EPYC).", "RPBE search for lower electronic states in our DFT code, 2 runs (64 atoms): 101 to 104 s each on 16 vCPUs (Intel Xeon).", "r²SCAN relaxation in our DFT code, 2 runs (216 atoms): 156 to 172 s each on 16 vCPUs (Intel Xeon 6975P-C, Intel Xeon Platinum 8488C).", "r²SCAN residual resistivity in our DFT code, 6 runs (64 to 216 atoms): 21 to 525 s each on 16 vCPUs (AMD EPYC 9R45, Intel Xeon, Intel Xeon 6975P-C).", "PBEsol residual resistivity in our DFT code, 2 runs (216 atoms): 146 to 337 s each on 16 vCPUs (AMD EPYC, Intel Xeon 6975P-C).", "RPBE residual resistivity in our DFT code, 2 runs (216 atoms): 362 to 392 s each on 16 vCPUs (AMD EPYC 9755, Intel Xeon 6975P-C).", "LAK stresses of the perfect crystal, for its volume, in our DFT code (2 atoms): 11 s on 8 vCPUs (AMD EPYC).", "LAK residual resistivity in our DFT code, 2 runs (216 atoms): 383 to 490 s each on 16 vCPUs (Intel Xeon 6975P-C).", "r²SCAN single point on the perfect supercell in our DFT code, 2 runs (64 to 216 atoms): 6 to 29 s each on 16 vCPUs (AMD EPYC).", "PBEsol single point on the perfect supercell in our DFT code (216 atoms): 36 s on 16 vCPUs (AMD EPYC).", "RPBE single point on the perfect supercell in our DFT code (216 atoms): 29 s on 16 vCPUs (AMD EPYC).", "r²SCAN stresses of the perfect crystal, for its volume, in our DFT code (2 atoms): 8 s on 8 vCPUs (AMD EPYC)."]}